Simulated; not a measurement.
{"material": "amorphous SiO₂/largely crystalline HfO₂ with an oxide layer of 75% Ta and 25% Sn", "family": "dipole layers between amorphous silica and largely crystalline hafnia", "design": {"dopant": "Ta", "codopant": "Sn", "share": 25}, "added_cations_1e14_per_cm2": {"Sn": 1.81, "Ta": 5.44}, "method": "Learned potentials made this structure. NEP89 quenched the two films, and PET-MAD relaxed them, and then, with every mass set to 25 u, melted the middle of the stack at 5000 K, held it at 3200 K for 4.5 ps, cooled it to 1400 K in 9 ps and then to 100 K, and relaxed it. r²SCAN at 500 eV (PAW, Γ point, dipole correction) then relaxed it for up to 12 steps, towards 0.12 eV/Å. Atoms tagged 0 stayed where the potentials put them, and those tagged 2 moved as one body. The undoped stacks' and crystalline oxides' values were calculated beforehand in the DFT code, with the same PAW files. A threshold shift is the vacuum step of a blank, which is the same stack with a layer of HfO₂, less this stack's.", "check_against_measurements": "This method missed its check: for six elements, differences between mean shifts were 0.32 V off, where 0.25 was allowed and predicting no change gives 0.44. That supports a large change's direction, and not its size. The other quantities are unchecked. No measured shift was compared for Sn.", "limits": "There is no silicon channel, gate metal or fixed charge, and the layer was put at the interface by hand. The potentials have no explicit long-range electrostatics. PET-MAD's energies favour large dipoles more than r²SCAN's do, so it probably exaggerates differences between layers. The slab's free faces can set its gap. The melt's height is fixed by an assumed volume for each oxide, which the added thickness mostly repeats.", "note": "This is one small glass. Its step scatters from glass to glass by 0.6 to 1.2 V, depending on the layer, so only the mean of many is a prediction. A state's shares are as the DFT code divides it among the atoms, and another division would give other shares.", "zero_of_the_shifts": "The blank only adds HfO₂ to HfO₂, which should shift nothing, yet its vacuum step lies 0.26 ± 0.05 V from that of the stack with no layer, for an unknown cause. So the zero of these shifts is unsure by about that much, and those from the blank were mostly more negative than the measured ones. This layer's mean shift is negative from the blank and positive from the stack with no layer, so the calculation doesn't show which way it moves a threshold.", "threshold_shift_of_all_cells_V": {"mean": -0.155, "standard_error": 0.073, "cells": 118, "mean_from_the_stack_with_no_layer": 0.145}, "r2SCAN": {"vacuum_step_hafnia_less_silica_eV": -1.45, "slab_gap_eV": 1.906, "highest_filled_state_shares": {"O": 0.95, "Si": 0.0, "Hf": 0.03, "Ta": 0.01, "Sn": 0.0}, "lowest_empty_state_shares": {"O": 0.53, "Si": 0.02, "Hf": 0.02, "Ta": 0.02, "Sn": 0.42}, "threshold_shift_V": -0.194, "largest_force_left_eV_per_angstrom": 0.085, "dopants": {"Sn": {"effective_coordination_number": 3.9, "oxygen_bond_angstrom": 1.951, "share_of_its_oxygens_on_Si": 0.29, "share_of_its_oxygens_on_Hf": 0.29}, "Ta": {"effective_coordination_number": 5.48, "oxygen_bond_angstrom": 1.966, "share_of_its_oxygens_on_Si": 0.16, "share_of_its_oxygens_on_Hf": 0.48}}, "Si_O_Si_bridges": 45, "oxygens_on_one_Si": 6, "O_O_bonds": 0}, "structure_from_the_learned_potentials": {"cell_angstrom": [10.5, 10.5, 30.0], "elements": "O O O O O O Si Si Si O O O Si O Si Si Si Si O O O O O Si O O O Si O O Si O O O Si O O O Si O O Si O O O O O Si Si O Si O O O O O Si O O Si O Si O Si Si Si O O Si O O O O Hf Hf O Hf Hf O O Hf O O O Hf O O O O O O O Hf O Hf O O O O O Hf Hf O O O Hf Hf Hf O Hf O Hf O O O Hf O Hf O O O O O Hf O O O O O Hf O O Hf O Hf O O O Hf O O Hf Hf O O Ta O O O Ta O O O O O Ta Sn O O Ta O O O O Ta O Sn O Ta O O", "tags": "110011000000110100011000011101011011011011000001000010111000010101010111122221121222212121222121212221222112111121121212212111122212111111112212111111111111111111111111111", "positions_angstrom": [[9.344, 4.182, 12.342], [3.211, 5.82, 11.116], [2.245, 6.961, 6.22], [9.739, 0.756, 5.434], [10.462, 1.436, 10.871], [6.289, 10.154, 10.78], [4.377, 3.445, 7.002], [8.325, 4.834, 6.782], [2.793, 5.748, 7.149], [3.972, 4.904, 6.37], [1.731, 2.239, 9.072], [9.006, 8.667, 5.762], [3.77, 1.203, 11.416], [3.616, 10.334, 12.303], [6.05, 4.673, 9.01], [7.378, 0.176, 11.875], [5.438, 9.182, 6.838], [8.047, 7.608, 6.559], [8.058, 1.578, 7.205], [2.794, 5.435, 13.821], [4.098, 8.16, 10.575], [2.16, 9.079, 7.971], [0.265, 2.458, 7.01], [9.608, 6.411, 8.793], [4.755, 3.789, 8.562], [6.722, 3.811, 10.215], [0.778, 6.061, 12.256], [10.355, 10.37, 11.269], [3.973, 8.956, 6.163], [6.764, 3.916, 12.848], [6.451, 1.424, 7.082], [7.564, 1.76, 11.622], [5.203, 8.495, 13.014], [10.213, 9.863, 7.641], [8.197, 4.355, 13.48], [0.759, 3.978, 10.67], [1.187, 9.284, 5.563], [5.531, 6.062, 9.681], [2.39, 6.256, 12.481], [9.506, 5.06, 7.895], [9.496, 5.966, 10.34], [10.32, 5.053, 11.413], [5.422, 9.258, 8.481], [1.712, 4.614, 7.62], [3.032, 2.526, 6.888], [6.487, 8.022, 6.432], [5.645, 2.652, 6.37], [4.027, 6.644, 9.942], [9.346, 2.083, 6.344], [3.34, 6.514, 8.461], [2.411, 8.58, 6.435], [6.914, 4.845, 7.629], [6.916, 10.368, 13.396], [8.411, 7.38, 8.168], [0.507, 9.469, 10.097], [8.859, 9.429, 17.138], [1.196, 2.435, 10.57], [0.404, 7.352, 8.564], [8.251, 6.157, 5.845], [1.647, 2.975, 7.643], [6.047, 0.08, 6.279], [3.886, 8.724, 12.107], [5.942, 1.275, 8.615], [6.468, 2.95, 11.578], [10.173, 9.781, 6.02], [5.4, 0.02, 9.473], [8.738, 3.546, 5.86], [3.947, 0.562, 9.938], [0.667, 8.96, 8.585], [5.003, 2.227, 11.73], [0.725, 10.039, 12.58], [2.652, 7.846, 12.7], [4.229, 8.295, 15.306], [2.088, 4.584, 23.034], [9.085, 4.578, 23.04], [0.336, 0.443, 22.742], [0.341, 7.168, 24.135], [7.559, 8.06, 20.541], [5.427, 9.682, 20.854], [7.339, 5.693, 22.755], [9.08, 0.4, 18.729], [7.339, 0.444, 22.749], [5.59, 6.024, 24.566], [0.32, 3.165, 22.551], [3.837, 1.915, 24.135], [9.054, 9.536, 20.86], [2.086, 0.775, 24.552], [4.019, 9.372, 18.693], [5.584, 3.212, 24.52], [2.111, 9.459, 20.955], [2.096, 8.468, 24.498], [3.855, 8.417, 22.547], [0.332, 1.916, 24.134], [2.17, 4.378, 20.952], [3.846, 7.17, 24.134], [8.986, 6.986, 16.62], [9.092, 8.465, 24.512], [5.4, 1.823, 20.353], [2.092, 6.028, 24.558], [2.079, 3.214, 24.501], [5.591, 9.83, 23.03], [0.385, 8.244, 20.468], [9.088, 0.77, 24.56], [3.84, 0.444, 22.74], [5.596, 8.466, 24.51], [7.318, 2.905, 20.326], [5.548, 0.279, 19.043], [5.59, 4.579, 23.043], [7.161, 9.309, 18.942], [3.762, 3.007, 20.473], [7.27, 1.385, 18.799], [0.194, 8.253, 17.223], [5.582, 0.77, 24.558], [9.305, 1.769, 20.268], [4.711, 0.581, 15.008], [7.335, 1.916, 24.142], [3.832, 3.216, 15.29], [9.087, 9.829, 23.033], [2.392, 5.435, 16.954], [9.094, 6.022, 24.564], [3.845, 3.165, 22.554], [3.776, 6.882, 18.788], [3.843, 5.692, 22.75], [2.131, 5.543, 19.093], [4.2, 1.357, 17.713], [5.639, 4.328, 20.911], [7.644, 6.86, 18.742], [9.078, 3.213, 24.518], [7.333, 3.163, 22.557], [2.089, 9.834, 23.027], [0.3, 6.797, 18.6], [0.337, 5.69, 22.749], [3.75, 8.294, 20.461], [9.86, 1.616, 17.443], [0.468, 2.887, 20.497], [9.005, 4.248, 20.792], [3.911, 4.363, 18.975], [5.665, 7.075, 20.535], [5.589, 5.625, 19.172], [2.035, 6.994, 20.53], [0.335, 8.415, 22.549], [7.343, 7.17, 24.142], [9.156, 5.314, 18.981], [7.345, 8.414, 22.552], [8.506, 3.585, 14.84], [9.992, 3.022, 16.024], [5.8, 9.467, 16.856], [9.952, 1.474, 14.73], [5.681, 6.921, 17.279], [2.301, 4.452, 15.425], [10.459, 8.559, 14.983], [9.33, 4.251, 17.276], [1.627, 2.7, 16.256], [8.809, 9.966, 11.552], [2.167, 8.188, 16.991], [7.324, 8.188, 17.283], [8.89, 7.357, 14.69], [7.222, 8.337, 15.197], [9.238, 6.949, 20.634], [5.635, 9.472, 14.613], [0.514, 4.281, 19.089], [7.208, 4.336, 18.917], [0.231, 9.468, 18.819], [2.414, 2.069, 11.581], [3.384, 1.545, 16.066], [2.138, 1.898, 20.181], [0.56, 10.451, 14.451], [8.116, 6.01, 13.606], [4.055, 8.137, 17.181], [0.467, 4.479, 15.02], [2.131, 0.156, 15.578]]}, "structure_after_r2SCAN": {"cell_angstrom": [10.5, 10.5, 30.0], "elements": "O O O O O O Si Si Si O O O Si O Si Si Si Si O O O O O Si O O O Si O O Si O O O Si O O O Si O O Si O O O O O Si Si O Si O O O O O Si O O Si O Si O Si Si Si O O Si O O O O Hf Hf O Hf Hf O O Hf O O O Hf O O O O O O O Hf O Hf O O O O O Hf Hf O O O Hf Hf Hf O Hf O Hf O O O Hf O Hf O O O O O Hf O O O O O Hf O O Hf O Hf O O O Hf O O Hf Hf O O Ta O O O Ta O O O O O Ta Sn O O Ta O O O O Ta O Sn O Ta O O", "tags": "110011000000110100011000011101011011011011000001000010111000010101010111122221121222212121222121212221222112111121121212212111122212111111112212111111111111111111111111111", "positions_angstrom": [[9.364, 4.197, 12.336], [3.202, 5.836, 11.086], [2.245, 6.961, 6.22], [9.739, 0.756, 5.434], [10.472, 1.459, 10.858], [6.322, 10.165, 10.751], [4.377, 3.445, 7.002], [8.325, 4.834, 6.782], [2.793, 5.748, 7.149], [3.972, 4.904, 6.37], [1.731, 2.239, 9.072], [9.006, 8.667, 5.762], [3.786, 1.207, 11.402], [3.649, 10.344, 12.296], [6.05, 4.673, 9.01], [7.417, 0.203, 11.826], [5.438, 9.182, 6.838], [8.047, 7.608, 6.559], [8.058, 1.578, 7.205], [2.813, 5.438, 13.752], [4.113, 8.171, 10.559], [2.16, 9.079, 7.971], [0.265, 2.458, 7.01], [9.608, 6.411, 8.793], [4.755, 3.789, 8.562], [6.74, 3.813, 10.193], [0.776, 6.107, 12.237], [10.384, 10.391, 11.25], [3.973, 8.956, 6.163], [6.769, 3.925, 12.819], [6.451, 1.424, 7.082], [7.596, 1.784, 11.57], [5.266, 8.514, 12.955], [10.213, 9.863, 7.641], [8.197, 4.373, 13.449], [0.789, 3.998, 10.682], [1.187, 9.284, 5.563], [5.535, 6.061, 9.68], [2.393, 6.288, 12.443], [9.506, 5.06, 7.895], [9.494, 5.969, 10.338], [10.334, 5.07, 11.409], [5.422, 9.258, 8.481], [1.712, 4.614, 7.62], [3.032, 2.526, 6.888], [6.487, 8.022, 6.432], [5.645, 2.652, 6.37], [4.036, 6.657, 9.929], [9.346, 2.083, 6.344], [3.34, 6.514, 8.461], [2.411, 8.58, 6.435], [6.914, 4.845, 7.629], [6.962, 10.42, 13.348], [8.411, 7.38, 8.168], [0.526, 9.479, 10.087], [8.946, 9.5, 17.048], [1.211, 2.452, 10.571], [0.404, 7.352, 8.564], [8.251, 6.157, 5.845], [1.647, 2.975, 7.643], [6.047, 0.08, 6.279], [3.923, 8.733, 12.094], [5.942, 1.275, 8.615], [6.484, 2.956, 11.552], [10.173, 9.781, 6.02], [5.407, 0.02, 9.466], [8.738, 3.546, 5.86], [3.952, 0.555, 9.93], [0.667, 8.96, 8.585], [5.022, 2.229, 11.704], [0.783, 10.067, 12.54], [2.682, 7.866, 12.689], [4.297, 8.325, 15.226], [2.182, 4.71, 22.927], [9.18, 4.703, 22.933], [0.431, 0.568, 22.636], [0.436, 7.293, 24.028], [7.648, 8.165, 20.442], [5.523, 9.799, 20.758], [7.434, 5.819, 22.648], [9.153, 0.45, 18.662], [7.434, 0.57, 22.642], [5.685, 6.149, 24.46], [0.415, 3.29, 22.444], [3.932, 2.04, 24.028], [9.133, 9.671, 20.728], [2.181, 0.9, 24.445], [4.146, 9.452, 18.592], [5.679, 3.338, 24.413], [2.21, 9.571, 20.842], [2.191, 8.593, 24.392], [3.95, 8.542, 22.44], [0.427, 2.041, 24.027], [2.268, 4.494, 20.842], [3.94, 7.295, 24.028], [9.054, 7.039, 16.526], [9.186, 8.59, 24.405], [5.497, 1.944, 20.26], [2.186, 6.153, 24.451], [2.174, 3.34, 24.394], [5.686, 9.955, 22.924], [0.482, 8.348, 20.366], [9.182, 0.895, 24.453], [3.935, 0.57, 22.634], [5.69, 8.591, 24.403], [7.42, 3.003, 20.227], [5.638, 0.39, 18.968], [5.685, 4.704, 22.936], [7.226, 9.401, 18.829], [3.857, 3.12, 20.374], [7.362, 1.467, 18.728], [0.291, 8.322, 17.138], [5.677, 0.895, 24.451], [9.413, 1.888, 20.139], [4.765, 0.625, 14.942], [7.43, 2.041, 24.035], [3.899, 3.271, 15.241], [9.181, 9.954, 22.926], [2.467, 5.522, 16.866], [9.189, 6.148, 24.457], [3.94, 3.291, 22.447], [3.862, 6.968, 18.708], [3.938, 5.817, 22.643], [2.215, 5.64, 19.003], [4.291, 1.44, 17.648], [5.723, 4.448, 20.809], [7.749, 6.954, 18.658], [9.173, 3.338, 24.411], [7.428, 3.288, 22.45], [2.184, 9.959, 22.92], [0.378, 6.883, 18.516], [0.432, 5.816, 22.642], [3.838, 8.401, 20.362], [9.912, 1.662, 17.338], [0.569, 2.997, 20.4], [9.099, 4.359, 20.697], [4.003, 4.46, 18.865], [5.758, 7.19, 20.421], [5.676, 5.718, 19.075], [2.122, 7.104, 20.431], [0.43, 8.54, 22.442], [7.438, 7.295, 24.035], [9.244, 5.399, 18.881], [7.44, 8.539, 22.445], [8.503, 3.594, 14.809], [10.027, 3.058, 15.942], [5.893, 9.518, 16.72], [10.033, 1.536, 14.605], [5.773, 6.984, 17.194], [2.355, 4.486, 15.371], [10.53, 8.593, 14.91], [9.399, 4.301, 17.202], [1.686, 2.74, 16.195], [8.843, 9.979, 11.533], [2.254, 8.274, 16.938], [7.423, 8.256, 17.184], [8.973, 7.375, 14.59], [7.315, 8.37, 15.1], [9.328, 7.073, 20.564], [5.707, 9.515, 14.551], [0.603, 4.381, 18.988], [7.296, 4.427, 18.825], [0.331, 9.557, 18.712], [2.43, 2.074, 11.576], [3.464, 1.598, 16.005], [2.237, 2.01, 20.1], [0.629, 10.494, 14.401], [8.111, 6.025, 13.58], [4.152, 8.2, 17.1], [0.508, 4.51, 14.965], [2.208, 0.202, 15.508]]}, "run_times": ["melt and quench of 2 cells with the learned potential PET-MAD, 64 runs (171 atoms): 2,475 to 5,397 s each on 4 vCPUs (AMD EPYC, Intel Xeon).", "r²SCAN relaxation, 128 runs (171 atoms): 139 to 2,448 s each on 16 vCPUs (AMD EPYC, Intel Xeon).", "HSE06 single point, 4 runs (171 atoms): 484 to 1,053 s each on 16 vCPUs (AMD EPYC, Intel Xeon)."]}